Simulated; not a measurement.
{"material": "amorphous Si₅₅B₂₃Al₂₂ oxynitride with 50% N", "nominal_atomic_percent": {"Al": 9.09, "B": 9.5, "N": 29.34, "O": 29.34, "Si": 22.73}, "how_its_cells_were_made": "The learned potential PET-MAD-S 1.6 cooled 6 melts of about 100 atoms (starting temperature 3900 to 4300 K) at 110 to 120 K/ps, with its pressure corrected to DFT's, to 45% of their starting temperature, and then to 300 K in a few ps. VASP, in r²SCAN+rVV10 without spin, then relaxed each glass's atoms and volume at 0 K. Springs kept the hot anions from pairing. So fast a quench leaves more disorder than a real glass has, and the composition may really crystallise or unmix.", "caution": "Some of these results are doubtful; see the notes after them.", "cell": "Number 5 of 6. One cell's values scatter about the glass's.", "atoms_in_the_cell": {"Al": 9, "B": 10, "N": 31, "O": 30, "Si": 24}, "structure": {"method": "A learned potential's quench, last relaxed in r²SCAN+rVV10 by our DFT code.", "cubic_cell_side_angstrom": 10.476, "positions_angstrom": {"Al": [[9.77, 7.13, 1.04], [4.07, 2.68, 7.31], [3.38, 2.1, 4.7], [2.79, 8.91, 10.0], [8.41, 9.97, 6.96], [6.03, 3.78, 5.95], [0.55, 8.08, 3.89], [4.3, 4.67, 3.12], [0.59, 10.27, 1.46]], "B": [[0.21, 0.49, 3.88], [9.33, 9.51, 2.75], [2.97, 7.12, 2.21], [8.47, 3.29, 9.83], [6.49, 2.38, 8.46], [6.6, 5.67, 4.4], [8.68, 1.98, 5.5], [4.43, 1.03, 9.69], [2.4, 10.23, 8.19], [6.4, 6.23, 6.88]], "N": [[1.84, 8.73, 8.21], [0.67, 9.75, 4.61], [6.91, 6.91, 3.8], [6.83, 5.53, 5.84], [4.96, 2.17, 5.71], [0.92, 4.86, 4.91], [9.82, 0.41, 2.76], [8.14, 9.01, 3.35], [7.39, 2.01, 4.78], [10.06, 5.56, 7.2], [1.55, 7.18, 5.64], [4.09, 2.14, 0.24], [3.36, 0.01, 9.19], [10.38, 8.59, 2.15], [9.4, 3.28, 5.63], [9.0, 4.27, 8.93], [8.9, 2.91, 0.7], [7.32, 2.4, 9.61], [9.64, 7.06, 4.64], [1.72, 0.59, 7.24], [2.72, 2.89, 8.57], [5.63, 6.58, 7.95], [10.34, 7.13, 9.69], [3.88, 6.08, 1.88], [6.35, 2.23, 2.03], [0.44, 3.32, 2.77], [3.5, 2.86, 2.89], [0.97, 1.65, 4.57], [5.88, 8.78, 1.65], [5.99, 4.38, 3.89], [4.01, 4.91, 9.72]], "O": [[3.77, 8.58, 6.38], [4.62, 4.35, 7.07], [9.17, 0.83, 6.03], [8.41, 3.87, 3.05], [6.89, 3.11, 7.37], [7.8, 0.16, 0.7], [4.14, 8.57, 3.8], [9.57, 9.45, 8.22], [7.88, 8.5, 6.12], [1.71, 1.13, 1.55], [2.0, 3.7, 0.71], [5.65, 10.15, 4.99], [6.04, 6.32, 0.08], [6.89, 0.42, 7.06], [2.94, 6.29, 7.59], [3.03, 8.49, 1.64], [6.71, 8.73, 9.48], [3.82, 7.51, 9.97], [8.06, 7.47, 1.13], [3.13, 0.27, 5.02], [5.17, 1.82, 8.5], [2.54, 2.8, 6.14], [0.16, 2.71, 7.77], [8.02, 6.7, 8.62], [9.87, 5.44, 1.41], [4.26, 0.35, 2.39], [1.96, 6.93, 3.17], [5.43, 0.3, 10.41], [0.95, 9.51, 10.33], [3.63, 5.38, 4.57]], "Si": [[2.5, 7.71, 6.98], [3.17, 3.42, 10.07], [9.58, 3.95, 1.9], [9.45, 5.95, 8.77], [1.83, 2.68, 1.98], [7.06, 3.07, 3.4], [8.16, 7.89, 4.67], [6.51, 9.68, 0.29], [2.17, 5.93, 4.6], [7.53, 1.81, 0.74], [4.63, 1.86, 1.81], [4.22, 9.48, 5.12], [0.05, 6.15, 5.72], [1.65, 2.3, 7.5], [9.61, 3.88, 7.3], [6.64, 7.13, 9.28], [1.49, 0.34, 5.58], [7.18, 7.92, 2.4], [4.24, 5.52, 8.13], [6.25, 1.02, 5.71], [0.23, 8.68, 9.03], [4.41, 9.23, 2.33], [0.28, 3.3, 4.51], [4.41, 6.22, 0.25]]}}, "density": {"method": "The volume that VASP's r²SCAN+rVV10 gave after the learned potential's quench.", "known_error": "It was 4% from the measured density (root mean square) in 45 oxide glasses and dense films.", "g_per_cm3": 2.8}, "thermal_conductivity": {"method": "Calculated by the harmonic theory of Allen and Feldman, in r²SCAN+rVV10 without spin, by our plane-wave PAW DFT code. That relaxed the cell's atoms again at its volume, to 0.003 eV/Å, and found its force constants by perturbation theory, at 500 eV and Γ. They were interpolated to 4×4×4 wavevectors, with the long-ranged forces of the Born charges. A mode's diffusivity sums its couplings to the others by the heat flux, and we gave that sum's delta function a Gaussian's standard deviation of 1.7 meV, which is four spacings of the lower half of the modes. The modes have Bose–Einstein statistics, and the structure is frozen at every temperature. Anharmonicity, the long free paths of sound waves, any electrons' heat and a film's interfaces are left out.", "known_error": "It usually reads low, and it failed its check on films. For about 55 bulk oxide glasses at room temperature, it gave a median 0.8 of the measured value, and 0.65 to 1.1 for eight in ten. About a quarter of those were measured as diffusivities, which we multiplied by our own heat capacities. For 19 oxide and nitride films the median was 0.8 too, but that range was 0.5 to 1.6, and it predicted the changes between one laboratory's films no better than assuming none. In–Zn and In–Ga–Zn oxides read 0.45 to 0.75, and no oxide of Hf or Zr could be checked. Other temperatures are nearly unchecked, and the cold values can be much lower still, as Si₃N₄'s was at 100 K.", "cautions": ["Some of these results are doubtful; see the notes after them."], "at_300_k_w_per_m_k": 1.21, "along_x_y_and_z_at_300_k_w_per_m_k": [1.06, 1.31, 1.26], "by_temperature_w_per_m_k": {"100 K": 0.47, "150 K": 0.735, "200 K": 0.938, "250 K": 1.09, "300 K": 1.21, "400 K": 1.36, "500 K": 1.46, "600 K": 1.52}, "notes_on_the_results": {"cautions": ["In this cell, halving or doubling the Gaussian changes the value at 100 K by 12%."]}}, "dielectric_response": {"method": "Perturbation theory in r²SCAN+rVV10 by our DFT code, on a shifted 2×2×2 mesh, with the ions' part from the harmonic modes at Γ. One soft mode can dominate that part in a cell.", "known_error": "These weren't themselves checked against measurements. In 356 oxide cells both constants were a median 2% above those of a method in VASP, whose static constant erred by about 25% against measured oxides. That one was 1.6 to 1.8 times too high for five of nine films with much La or Zr, and only 0.4 to 0.6 of the four highest measured constants, those of Nb₂O₅, SrTa₂O₆, LaLuO₃ and a bismuth borate.", "electronic_dielectric_constant": 3.27, "static_dielectric_constant": 6.98, "mean_born_charges_e": {"Al": 2.82, "B": 2.14, "N": -2.21, "O": -1.89, "Si": 3.27}}, "notes_on_the_results": {"caution": ["In this cell, as last relaxed in r²SCAN+rVV10 by our DFT code, boron has only two neighbours within 2 Å at 1 of 10 sites. The learned potential's fast quench often leaves such atoms, which a real glass needn't have. In r²SCAN+rVV10, cells with them typically have a harmonic mode at 1,800 to 2,100 cm⁻¹, which cells without them lack."]}, "run_times": ["r²SCAN+rVV10 relaxation, perturbation theory with a field and Allen–Feldman sums in our DFT code (104 atoms): 387 s on 16 vCPUs (AMD EPYC)."]}